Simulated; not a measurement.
{"formula": "Mg3ZnTe4", "space_group": "P-43m", "property": "vacancy", "of": {"defect": "Te vacancy", "charge": 0}, "method": {"name": "r²SCAN+rVV10 supercell, relaxed in a fixed cell", "program": "dft", "known_error": "In 25 pure metals the vacancy's energy was 0.3 eV from the measured one on average and up to 1.1 eV off, and five vacancies other than O's in compounds with a gap were 0.2 to 1.1 eV too low; no alloy or metallic compound was checked, and of magnetic compounds only two oxides, whose O vacancies were 0.3 and 0.9 eV too high."}, "notes": ["It is in a supercell of 64 atoms that repeats every 12.7 Å.", "In the compound the chemical potential of Te is at most its element's, and wherever it is lower, the vacancy costs less by as much.", "Only the neutral defect was calculated, though in a crystal with a gap a charged one may cost less.", "The values leave out spin–orbit coupling.", "The remaining notes are on the crystal's structure and ground state.", "The gap in r²SCAN+rVV10 is typically 20 to 30% too narrow, by our tests.", "With spin–orbit coupling a gap in r²SCAN+rVV10 is usually too narrow, so it needn't be nearer the real one than the gap without."], "values": {"formation_energy_with_its_atom_put_in_its_element_eV": 3.75, "the_same_with_no_atom_moved_eV": 4.42, "element_as": "trigonal Te (space group P3_121)", "change_of_net_moment_muB": 0.0}, "structure": {"cell": {"a": 6.352}, "sites": [["Mg", "3c", 0, 0.5, 0.5], ["Zn", "1a", 0, 0, 0], ["Te", "4e", 0.2421, 0.2421, 0.2421]], "relaxed_in": "r²SCAN+rVV10", "starting_structure": "a calculated one from the Alexandria database"}, "ground_state": {"method": "r²SCAN+rVV10", "program": "dft", "energy_above_hull_meV_per_atom": 15, "magnetic_order": "none"}, "notes_on_the_results": {"notes": ["Relaxing moves the nearest atoms: 1 Zn by 0.66 Å outwards; 3 Mg by 0.56 Å inwards. The distances that shorten by 0.4 Å or more, to under 3.6 Å, are 3 Mg–Mg from 4.49 to 3.45 Å.", "The crystal's gap in r²SCAN+rVV10 is 2.41 eV, and the vacancy leaves 2.0 electrons in it, about 0.5 eV above the valence band.", "A learned potential (PET-OMat) gave DFT its first guess. It also pushed the atoms around this vacancy to look for other minima, and the lowest that it reached in that way led DFT to the same energy as another starting structure. Also relaxed: the same site from the undistorted crystal, 0.14 eV higher (its largest move is Zn's 0.87 Å and its shortest new contact is Mg–Zn at 3.54 Å)."]}, "run_times": {"this_property": ["The learned potential PET-OMat, relaxations of a supercell with a vacancy (63 atoms, 1 defect position): 37 s on 16 vCPUs (AMD EPYC).", "r²SCAN+rVV10 relaxation in a fixed cell, 2 runs (4 k-points): 50 s (63 atoms, 5 steps) and 4.8 min (64 atoms, 4 steps) on 4 vCPUs (AMD EPYC).", "r²SCAN+rVV10 relaxation in a fixed cell, 2 runs (63 atoms, 4 k-points, 10 steps): 36 s each on 16 vCPUs (AMD EPYC).", "r²SCAN+rVV10 single point, 7 runs: from 5 s (8 atoms, 32 k-points) to 2.2 min (63 atoms, 3×3×3 k-mesh) on 4 vCPUs, summing to 8.9 min.", "r²SCAN+rVV10 single point, 3 runs (63 atoms, 4 k-points): from 22 s (spin-polarised) to 33 s on 16 vCPUs, summing to 78 s.", "r²SCAN+rVV10 single point (63 atoms, 3×3×3 k-mesh): 46 s on 16 vCPUs (AMD EPYC).", "Together these used 2.0 vCPU-hours.", "Its runs, timed or not, include those on the perfect crystal, but not any shared ones behind its element's energy."]}}